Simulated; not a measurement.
{"formula": "Zr6CuC4", "space_group": "Cmcm", "property": "relaxed structure and formation energy", "method": {"name": "r²SCAN", "program": "dft", "known_error": "On alloys and other crystals with few anions or none in our tests, it missed measured formation enthalpies by 0.05 eV per atom and volumes by 1.5% on average. Its competing phases and elements may have used any of our builds. Put on one zero, their energies agreed within 0.13 meV per atom in nine of ten, but about one magnetic run in fifty ended in another state."}, "notes": ["A learned potential took the relaxation's first steps, and DFT finished it. No distortion of lower symmetry was looked for, except any that an order of spins or orbitals brings, so the crystal may be unstable against one.", "The hull is built from a list of measured and predicted phases of these elements, in the same method. Most of those were relaxed by a learned potential and then loosely by DFT, which in a few left the potential's cell as it was.", "In our tests the cohesive energies of 22 transition metals missed by 0.4 eV per atom on average, and a compound carries its elements' errors in proportion.", "The states at the Fermi level are averaged over about 0.1 eV.", "A label such as Zr1 counts that element's sites, in the structure's order.", "The formation energy is relative to ω-Zr (lower in r²SCAN than its usual form), fcc Cu and graphite.", "Our list of phases has no other structure of this formula, so none was compared."], "structure": {"cell": {"a": 3.364, "b": 11.154, "c": 17.579}, "sites": [["Zr", "4a", 0, 0, 0], ["Zr", "4c", 0, 0.1588, 0.25], ["Zr", "8f", 0, 0.2754, 0.5782], ["Zr", "8f", 0, 0.4607, 0.1526], ["Cu", "4c", 0, 0.8405, 0.25], ["C", "8f", 0, 0.0892, 0.1231], ["C", "8f", 0, 0.3612, 0.0402]], "relaxed_in": "r²SCAN", "before_relaxation": {"source": "a calculated one from the Alexandria database", "space_group": "Cmcm", "cell": {"a": 3.374, "b": 11.191, "c": 17.648}, "sites": [["Zr", "4a", 0, 0, 0], ["Zr", "4c", 0, 0.158, 0.25], ["Zr", "8f", 0, 0.2749, 0.578], ["Zr", "8f", 0, 0.4609, 0.1518], ["Cu", "4c", 0, 0.8409, 0.25], ["C", "8f", 0, 0.0899, 0.1235], ["C", "8f", 0, 0.3611, 0.0401]]}}, "values": {"formation_energy_eV_per_atom": -0.811, "energy_above_hull_meV_per_atom": 9, "cohesive_energy_eV_per_atom": 7.04, "band_gap_eV": 0.0, "states_at_fermi_level_per_eV_per_atom": 0.38, "unenhanced_sommerfeld_coefficient_mJ_per_K2_per_mol_of_atoms": 0.9, "density_g_per_cm3": 6.64, "volume_Å3_per_atom": 14.99, "magnetic_order": "none", "dimensions_of_bonding": 3, "is_polar": false, "nearest_neighbours_Å": {"Zr–C": 2.27, "Zr–Cu": 2.63}, "neighbours": {"Zr1": "6 C (2 at 2.38 and 4 at 2.39 Å) and 12 Zr at 3.20 to 3.37 Å [ZrC₆ octahedron]", "Zr2": "2 C at 2.36 Å (142° apart), 2 Cu at 2.63 Å and 10 Zr (4 at 3.26, 2 at 3.36 and 4 at 3.53 Å)", "Zr3": "5 C (1 at 2.29, 2 at 2.37 and 2 at 2.39 Å), 12 Zr at 3.22 to 3.53 Å and 1 Cu at 3.28 Å", "Zr4": "3 C at 2.27 Å, 2 Cu at 2.75 Å and 10 Zr at 3.20 to 3.43 Å", "Cu": "8 Zr (2 at 2.63, 4 at 2.75 and 2 at 3.28 Å)", "C1 and C2": "6 Zr at 2.27 to 2.39 Å"}, "shortest_distances_of_other_pairs_Å": {"Cu–Cu": 3.36}, "lowest_mixture_of_other_formulas": [{"formula": "Zr3C2", "space_group": "Fddd", "share_of_atoms": 0.625, "formation_energy_eV_per_atom": -0.885, "structure_is_from": "OQMD"}, {"formula": "Zr6C5", "space_group": "C2/m", "share_of_atoms": 0.25, "formation_energy_eV_per_atom": -0.975, "structure_is_from": "Alexandria"}, {"formula": "Zr3Cu8", "space_group": "Pnma", "share_of_atoms": 0.125, "formation_energy_eV_per_atom": -0.181, "structure_is_from": "the Materials Project"}], "energy_above_that_mixture_meV_per_atom": 9}, "notes_on_the_results": {"notes": ["Through its 2 to 6 C, each Zr shares edges with 0 to 12 Zr, and corners with 6 to 10 Zr (Zr–C–Zr 90 to 179°). That count leaves out Cu.", "The relaxed crystal is itself among the listed phases, one from Alexandria.", "No lower state came from starting with parallel spins."]}, "run_times": {"relaxation_and_ground_state": ["The learned potential PET-MAD, first guess at the structure, which DFT may not use (22 atoms): 24 s on 4 vCPUs (Intel Xeon).", "r²SCAN single point, 2 runs (22 atoms): 21 s (96 k-points, light settings) and 59 s (40 k-points, spin-polarised) on 4 vCPUs.", "r²SCAN single point, 3 runs (22 atoms): from 13 s (96 k-points, spin-polarised, light settings) to 20 s (300 k-points) on 16 vCPUs (AMD EPYC), summing to 50 s.", "r²SCAN relaxation (22 atoms, 160 k-points, 5 steps): 21 s on 16 vCPUs (AMD EPYC).", "r²SCAN single point with band energies (22 atoms, 160 k-points, bands at 143 k-points): 36 s on 16 vCPUs (AMD EPYC).", "Together these used 35 vCPU-minutes."]}}